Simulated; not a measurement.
{"formula": "Cu3In2GaSe6", "space_group": "C2", "property": "point defect", "of": {"defect": "Mg on In's site", "site": ["In", "2a", 0, 0.501, 0]}, "method": {"name": "HSE06 supercell at one k-point, with the atoms held where r²SCAN left them after a search in PBEsol, and corrected for its size", "program": "VASP 6.6.1, with our DFT code for the band gap and the permittivities, and pydefect 0.10.1 for the correction"}, "notes": ["Only the nearest neighbours are listed, so longer bonds may be left out.", "A shallow level's depth isn't the hybrid's own, since the model takes its mass and permittivity from the study in r²SCAN.", "The remaining notes are on the crystal's structure and ground state.", "r²SCAN puts Cu's and Ag's filled d levels too high, so such a compound's gap is typically 0.6 to 1.1 eV too narrow, and can close."], "caution": "Some of these results are doubtful; see the notes after them.", "structure": {"cell": {"a": 8.107, "b": 11.491, "c": 12.828, "beta": 108.41}, "sites": [["Cu", "2a", 0, 0, 0], ["Cu", "2b", 0, 0.2508, 0.5], ["Cu", "4c", 0.1661, 0.502, 0.3288], ["Cu", "4c", 0.1717, 0.7517, 0.8412], ["In", "2a", 0, 0.501, 0], ["In", "2b", 0, 0.7516, 0.5], ["In", "4c", 0.1656, 1.0014, 0.3295], ["Ga", "4c", 0.1659, 0.2509, 0.8318], ["Se", "4c", 0.0745, 0.6287, 0.6802], ["Se", "4c", 0.0765, 0.8686, 0.1552], ["Se", "4c", 0.089, 0.3692, 0.1752], ["Se", "4c", 0.0968, 0.1321, 0.6652], ["Se", "4c", 0.2306, 0.3798, 0.4897], ["Se", "4c", 0.2326, 0.1303, -0.0034]], "relaxed_in": "r²SCAN", "starting_structure": "a calculated one from the Materials Project"}, "values": {"host_band_gap_eV": 0.95, "stable_charges": [0, -1], "transition_levels": [{"charges": "0/-1", "above_valence_band_eV": 0.04, "below_conduction_band_eV": 0.91, "kind": "shallow acceptor"}]}, "ground_state": {"method": "r²SCAN", "program": "our DFT code", "energy_above_hull_meV_per_atom": 4, "magnetic_order": "none"}, "notes_on_the_results": {"notes": ["Charges from +1 to −1 were calculated, in a supercell of 72 atoms whose images lie 11.5 Å apart. There, at one mean-value k-point, away from Γ, VASP relaxed ten defect structures with PBEsol, and then, with r²SCAN, the best at each charge that the defect held. A relaxation stops, often at its first step in the second functional, once it is predicted to gain under 4 meV more in the first or 8 meV in the second, and that gain is counted. One that runs out of steps may have up to 50 meV left. The size correction (after Kumagai and Oba) uses a static permittivity of 11.7 to 12.3 by axis, from our DFT code's perturbation theory with r²SCAN. That functional gives this crystal a direct gap of only 0.20 eV, so the permittivity is a rough one, from a coarse k-mesh that avoids the points of high symmetry. Of three sites it is on the one that is lowest at a charge of −1, by 0.02 and 0.03 eV in PBEsol. Its other charges were started only there, and on another site its levels may differ.", "VASP then ran HSE06 on two of the defect's structures and on the perfect cell, with the atoms held. Those are the states that were stable in r²SCAN or might become so, and the hybrid hasn't tested any other charge. The valence-band top is the perfect cell's highest level, moved by r²SCAN's step from its k-point to the true top, and the gap of 1.0 eV is HSE06's by our DFT code.", "As the Fermi level rises through the gap, the defect's charge goes from 0 to −1. (0/−1) is shallow: no deeper state of its hole was found, and a hydrogen-like model with a calculated band mass of 0.46 free-electron masses binds it by roughly 0.043 eV. No positive state was found to be stable in the gap.", "Counting from the valence-band top, the study from r²SCAN's energies, in the same gap, has (0/−1) shallow, about 0.043 eV from the valence-band top by a hydrogen-like model.", "At a charge of −1, it has 4 Se at 2.56 Å, where In had 4 Se at 2.62 Å.", "In HSE06 some of the charge is in a band at a charge of 0, so that state is left out.", "These further numbers aren't settled. A state at a charge of 0 isn't counted, since some of the charge is in a band. If it is counted, then by HSE06's own states, at 0 and −1, (0/−1) lies 0.14 eV above the valence-band top. The energy of so spread a hole depends on the cell. At its one k-point, the perfect crystal's highest filled level lies 0.09 eV below the valence-band top, and the hole gains up to 0.08 eV by exchange with itself."], "on_the_method": {"known_error": "Only two deep acceptors' levels were checked, which were 0.06 and 0.13 eV deeper than measured."}}, "run_times": {"this_property": ["Our DFT code, r²SCAN single point (24 atoms, 18 k-points): 31 s on 4 vCPUs (AMD EPYC).", "Our DFT code, HSE06 single point, 2 runs (24 atoms, 30 k-points): 5.0 to 5.2 min each on 32 vCPUs (AMD EPYC).", "Our DFT code, HSE06 single point with band energies (24 atoms, 30 k-points, bands at 5 k-points): 8.4 min on 32 vCPUs (AMD EPYC).", "Our DFT code, r²SCAN single point with band energies (24 atoms, 45 k-points, bands at 4 k-points): 22 s on 16 vCPUs (AMD EPYC).", "Our DFT code, r²SCAN DFPT permittivity and Born charges with their ground state (24 atoms, 18 k-points): 20 min on 16 vCPUs (AMD EPYC).", "Our DFT code, r²SCAN DFPT Γ-point phonons with their ground state (24 atoms, 18 k-points): 3.8 min on 16 vCPUs (AMD EPYC).", "pydefect, finite-size charge corrections, 10 runs: 2 to 4 s each on 4 vCPUs (AMD EPYC), summing to 31 s.", "Its runs, timed or not, include those on the perfect crystal, and the semilocal search for the defect's structures."]}}